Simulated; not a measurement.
{"formula": "CaLa4As5", "space_group": "Immm", "property": "plasma frequency and Fermi velocity", "method": {"name": "r²SCAN+rVV10", "program": "The DFT code and BoltzTraP2 26.3.1", "known_error": "In our tests on 28 metals, its plasma frequencies missed the measured ones by 13% in the median and were mostly too high, most of all in the magnets Fe and FeSn, at 1.7 and 2.6 times the measured."}, "notes": ["BoltzTraP2 interpolated the bands from 346 irreducible k-points. The sums over the Fermi surface are at 300 K, without spin–orbit coupling. The plasma frequency is Drude's, unscreened. All electrons are taken to have one mean free path λ, which isn't calculated. Correlations that make electrons heavier are left out."], "structure": {"cell": {"a": 4.357, "b": 6.136, "c": 21.702}, "sites": [["Ca", "2a", 0, 0, 0], ["La", "4i", 0, 0, 0.1983], ["La", "4i", 0, 0, 0.4022], ["As", "2d", 0.5, 0, 0.5], ["As", "4j", 0.5, 0, 0.1009], ["As", "4j", 0.5, 0, 0.3006]], "relaxed_in": "r²SCAN+rVV10", "starting_structure": "a calculated one from the Alexandria database"}, "values": {"plasma_frequency_eV": 2.27, "rms_fermi_velocity_1e5_m_per_s": 2.92, "resistivity_times_mean_free_path_1e-16_ohm_m2": 30.8, "lowest_plasma_frequency_eV": 1.8, "highest_plasma_frequency_eV": 2.64, "resistivity_times_mean_free_path_along_best_axis_1e-16_ohm_m2": 23.0, "resistivity_times_mean_free_path_along_worst_axis_1e-16_ohm_m2": 44.6}, "ground_state": {"method": "r²SCAN+rVV10", "program": "dft", "energy_above_hull_meV_per_atom": 66, "magnetic_order": "none"}, "notes_on_the_results": {"notes": ["The plasma frequency is 2.64 eV along b, 2.30 along a and 1.80 along c, with a root mean square of 2.27. On their own k-mesh, these sums have 0.67 states per eV and atom at the Fermi level.", "The resistivity times λ is 23.0 × 10⁻¹⁶ Ω m² along b, 31.8 along a and 44.6 along c, with a harmonic mean of 30.8."]}, "run_times": {"this_property": ["r²SCAN+rVV10 single point with band energies, 5 runs (10 atoms, 160 k-points): from 13 s (bands at 59 k-points) to 35 s (bands at 320 k-points) on 16 vCPUs (AMD EPYC), summing to 2.0 min.", "BoltzTraP2, band interpolation and Boltzmann transport, 3 runs (10 atoms, 6 bands): from 3 s (59 irreducible k-points) to 4 s (346 irreducible k-points) on 4 vCPUs (AMD EPYC), summing to 10 s.", "Together these used 33 vCPU-minutes."]}}